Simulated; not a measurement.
{"formula": "Mn6SiB2", "space_group": "Immm", "property": "electric field gradients and quadrupole couplings", "method": {"name": "r²SCAN", "program": "dft", "known_error": "In our tests on 74 crystals, none a known magnet or with a U, 83 quadrupole couplings lay typically 10% from the measured ones, but small ones can be far off, and in four salts with nearly degenerate d orbitals Fe's Mössbauer splittings were mostly 1.6 to 3 times too large."}, "notes": ["The gradients are for atoms at rest. Vzz is the tensor's principal value of largest size. A coupling is the size of eQVzz/h, for the isotope's tabulated quadrupole moment Q (Stone, IAEA, INDC(NDS)-0833, 2021). A site's number counts its element's sites in the structure's order.", "The gradients are those of the magnetic state, whose order, uneven filling of the orbitals or slight distortion can give a site a gradient or an asymmetry that the structure's symmetry forbids. Where it makes a site's atoms differ, the largest is given. An NQR line leaves out the hyperfine field of that order, which would split it.", "The remaining notes are on the crystal's structure and ground state.", "r²SCAN can give a metal moments that are too large, or that the real one lacks, and can choose the wrong order."], "caution": "Some of these results are doubtful; see the notes after them.", "structure": {"cell": {"a": 6.868, "b": 7.134, "c": 7.691}, "sites": [["Mn", "8l", 0, 0.2061, 0.2436], ["Mn", "8m", 0.3035, 0, 0.3215], ["Mn", "8n", 0.2866, 0.1946, 0], ["Si", "2a", 0, 0, 0], ["Si", "2c", 0.5, 0.5, 0], ["B", "4g", 0, 0.3728, 0], ["B", "4j", 0.5, 0, 0.1172]], "relaxed_in": "r²SCAN", "starting_structure": "a calculated one from the Alexandria database"}, "values": {"sites": {"Mn1": {"Vzz_1e21_V_per_m2": 1.81, "asymmetry": 0.24, "isotope": "55Mn", "quadrupole_coupling_size_MHz": 14.4, "highest_NQR_line_MHz": 4.28}, "Mn2": {"Vzz_1e21_V_per_m2": -1.99, "asymmetry": 0.29, "isotope": "55Mn", "quadrupole_coupling_size_MHz": 15.9, "highest_NQR_line_MHz": 4.68}, "Mn3": {"Vzz_1e21_V_per_m2": -2.78, "asymmetry": 0.89, "isotope": "55Mn", "quadrupole_coupling_size_MHz": 22.2, "highest_NQR_line_MHz": 5.97}, "Si1": {"Vzz_1e21_V_per_m2": 0.81, "asymmetry": 0.08}, "Si2": {"Vzz_1e21_V_per_m2": 1.94, "asymmetry": 0.35}, "B1": {"Vzz_1e21_V_per_m2": 0.8, "asymmetry": 0.27, "Vzz_axis": "along b (towards a neighbouring B)", "isotope": "11B", "quadrupole_coupling_size_MHz": 0.784, "highest_NQR_line_MHz": 0.397}, "B2": {"Vzz_1e21_V_per_m2": 0.5, "asymmetry": 0.09, "Vzz_axis": "along b", "isotope": "11B", "quadrupole_coupling_size_MHz": 0.493, "highest_NQR_line_MHz": 0.247}}}, "ground_state": {"method": "r²SCAN", "program": "dft", "energy_above_hull_meV_per_atom": 85, "magnetic_order": "antiferromagnetic"}, "notes_on_the_results": {"notes": ["By Löwdin's projections, B1's p orbital along the axis of Vzz holds 0.84 electrons, and the two across it 1.02 each on average; B2's p orbital along the axis of Vzz holds 0.99 electrons, and the two across it 0.98 each on average. These counts move charge from anions to cations, so they compare only between sites with like neighbours, and to about 0.03 electron. In our tests an imbalance of under 0.2 electron followed the gradient poorly.", "At Mn1, Mn2, Mn3, Si1 and Si2, a coarser mesh of k-points may change the gradient by up to a quarter, or by 0.04 × 10²¹ V/m² where it is small.", "Where the asymmetry is near 1, Vzz's sign and axis say little."]}, "run_times": {"this_property": ["r²SCAN single point with electric field gradients, 2 runs (36 atoms, spin-polarised): 71 s (150 k-points) and 85 s (256 k-points) on 16 vCPUs (AMD EPYC).", "r²SCAN single point (36 atoms, 250 k-points, spin-polarised): 1.9 min on 16 vCPUs (AMD EPYC).", "Together these used 72 vCPU-minutes."]}}